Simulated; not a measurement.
{"formula": "V2CAs", "space_group": "P6_3/mmc", "property": "the elastic constants, and the bulk, shear and Young's moduli, in HSE06", "method": {"name": "small strains in HSE06, starting from the crystal as relaxed in HSE06", "program": "dft", "run_in": "HSE06", "as_run": ["The DFT code strained the relaxed crystal in HSE06. Its stresses are corrected for a coarse k-mesh by runs of r²SCAN. r²SCAN has next to no gap there, so a second coarse mesh checks that correction."], "in_general": "The crystal is relaxed in HSE06, with D3 dispersion if its ground state is in HSE06+D3 or has layers, chains or molecules, and strained slightly along each independent direction, in its magnetic order. Each cell's atoms are relaxed on a coarse k-mesh, and r²SCAN's change of stress on a fine one corrects for that, except in magnetic, correlated or nearly gapless insulators. The moduli are Hill's means at 0 K. The DFT code relaxes the crystal and each strained cell's atoms, and gives the stresses. Our own scripts combine them and fit the constants.", "caveats": ["Those differ slightly, which adds to the error of any difference between the runs, and can by itself fail a check."]}, "structure": {"cell": {"a": 3.083, "c": 11.146}, "sites": [["V", "4f", "1/3", "2/3", 0.5917], ["C", "2a", 0, 0, 0], ["As", "2c", "1/3", "2/3", 0.25]], "relaxed_in": "HSE06", "starting_structure": "a calculated one from the Materials Project"}, "values": {"bulk_modulus_in_HSE06_in_GPa": 235, "shear_modulus_in_HSE06_in_GPa": 146, "Young's_modulus_in_HSE06_in_GPa": 363}, "notes_on_the_results": {"notes": ["The DFT code strained the relaxed crystal in HSE06. Its stresses are corrected for a coarse k-mesh by runs of r²SCAN. r²SCAN has next to no gap there, so a second coarse mesh checks that correction.", "Elastic constants in GPa (atoms relaxed under strains of about 2%, x along a and y in the plane of a and b): C₁₁ = 389, C₁₂ = 137, C₁₃ = 165, C₃₃ = 404, C₄₄ = 193.", "A polycrystal, by Hill's mean: bulk modulus 235 GPa, shear modulus 146 GPa, Young's modulus 363 GPa, Poisson's ratio 0.24.", "With 243 k-points on the coarse mesh in place of 192, the bulk and shear moduli are 235 and 146 GPa, and single strains' stiffnesses move by up to 1%.", "Held at HSE06's lattice and not its own, and with its atoms relaxed, r²SCAN gives a bulk modulus of 242 GPa and a shear modulus of 140 GPa."], "on_the_method": {"caveats": ["With 243 k-points on the coarse mesh in place of 192, the bulk and shear moduli are 235 and 146 GPa, and single strains' stiffnesses move by up to 1%."]}}, "run_times": {"this_calculation": ["r²SCAN relaxation in a fixed cell for the elastic constants, 5 runs (8 atoms, 2,904 k-points): from 13 s (3 steps) to 74 s (4 steps) on 16 vCPUs (AMD EPYC), summing to 3.1 min.", "HSE06 relaxation in a fixed cell for the elastic constants, 4 runs (8 atoms, 192 k-points): from 57 s (4 steps) to 5.2 min (5 steps) on 16 vCPUs (AMD EPYC), summing to 9.4 min.", "r²SCAN single point for the elastic constants, 8 runs (8 atoms): from 4 s (192 k-points) to 8 s (243 k-points) on 4 vCPUs (AMD EPYC), summing to 47 s.", "r²SCAN single point for the elastic constants, 2 runs (8 atoms, 2,904 k-points): 14 s each on 4 vCPUs (AMD EPYC).", "r²SCAN single point for the elastic constants, 2 runs (8 atoms, 2,904 k-points): 15 to 25 s each on 16 vCPUs.", "HSE06 single point for the elastic constants, 4 runs (8 atoms, 243 k-points): 24 to 86 s each on 16 vCPUs (AMD EPYC), summing to 3.7 min.", "Together these used 4.6 vCPU-hours."]}}